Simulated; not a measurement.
{"formula": "Zn2MnTe3", "space_group": "Cc", "property": "refractive index and optical absorption", "method": {"name": "r²SCAN+rVV10 by independent particles, moved to HSE06's gap, without excitons, local fields, phonons or spin–orbit coupling", "program": "dft", "known_error": "We have no test on magnets, and in our tests on 54 other crystals with direct gaps over 1.2 eV, it missed the refractive index measured below the gap by 3% on average."}, "notes": ["In a magnet one shift for all transitions is crude, and those within an ion's own shell, which colour many such crystals, are missing. If p, d or f levels of Te form a band edge, spin–orbit coupling mixes them, which can brighten a weak or forbidden transition, though not one that parity forbids.", "Spin–orbit coupling, which is left out, narrows the band gap by an estimated 0.19 eV, and may move the onsets by as much.", "The onsets share the error of HSE06's gap. In our tests on eight chalcogenides of divalent manganese, HSE06 missed the measured gap by 0.3 eV on average, and was about 1 eV too narrow in the one oxide.", "The remaining notes are on the crystal's structure and ground state.", "Without a U, the gap in r²SCAN+rVV10 of a compound with moments on an open d shell can be several times too narrow.", "With spin–orbit coupling a gap in r²SCAN+rVV10 is usually too narrow, so it needn't be nearer the real one than the gap without.", "r²SCAN+rVV10 can choose the wrong magnetic order, or give one to a crystal that really has none."], "caution": "The crystal's structure or ground state is in some doubt; see the notes after the results.", "structure": {"cell": {"a": 7.538, "b": 13.063, "c": 7.5, "beta": 109.34}, "sites": [["Zn", "4a", 0, 0.0835, 0], ["Zn", "4a", 0.0001, 0.2474, 0.5004], ["Mn", "4a", 0.0005, 0.4164, 0.9994], ["Te", "4a", 0.1189, 0.0822, 0.3727], ["Te", "4a", 0.1285, 0.2463, 0.8737], ["Te", "4a", 0.1296, 0.4122, 0.3808]], "relaxed_in": "r²SCAN+rVV10", "starting_structure": "a calculated one from the Alexandria database"}, "values": {"refractive_index_at_long_wavelengths": 2.67, "electronic_permittivity": 7.11, "refractive_index_at_589_nm": 2.93, "refractive_index_at_589_nm_by_polarisation": {"at 12° from a": 2.92, "at 12° from b": 2.93, "perpendicular to the ab plane": 2.94}, "birefringence_at_long_wavelengths": 0.012, "birefringence_at_589_nm": 0.02, "abbe_number": null, "onset_of_direct_absorption_at_1_per_μm_eV": 2.79, "onset_above_band_gap_eV": 0.1, "onset_of_direct_absorption_at_10_per_μm_eV": 3.02, "direct_absorption_at_589_nm_per_μm": 0, "efficiency_of_an_ideal_solar_cell_0.5_μm_thick_by_direct_absorption_percent": 7.2}, "ground_state": {"method": "r²SCAN+rVV10", "program": "dft", "energy_above_hull_meV_per_atom": 17, "magnetic_order": "antiferromagnetic"}, "notes_on_the_results": {"notes": ["Every transition is moved up by 0.59 eV, which makes the least direct gap 2.69 eV, as in HSE06. That is also its band gap.", "The transition across r²SCAN+rVV10's least direct gap is forbidden or nearly so: its Kane energy 2|p|²/m is under 0.01 eV. The first transition at that point whose mean Kane energy is 1 eV or more lies 1.24 eV higher.", "The polarisations' onsets lie close together: their spread, from where one reaches 1 per μm to where all do, is 0.02 eV.", "Up to 10 eV, the mean ε₂, smoothed, has peaks of 11 at 4.5 eV and 12 at 5.9 eV.", "The mean index rises by 0.2751 from 656 to 486 nm, for an Abbe number of 7.0, which doesn't count, since the crystal absorbs at or near those wavelengths.", "Sunlight (AM1.5G) offers 4.1 mA/cm² above the band gap of 2.69 eV, of which a film 500 nm thick on a mirror, with no reflection at its front, absorbs 3.3. With only the radiative loss of a perfect absorber with that gap, a film's efficiency would be 7.2%.", "The remaining notes are on the crystal's structure and ground state.", "The ground state's band edges weren't searched for again with spin–orbit coupling, so its gap with that may be too wide."]}, "run_times": {"this_property": ["HSE06 single point with band energies (24 atoms, 12 k-points, bands at 9 k-points, spin-polarised): 4.2 min on 32 vCPUs (AMD EPYC).", "r²SCAN+rVV10 single point with independent-particle optics, 2 runs (24 atoms, 75 k-points, spin-polarised): 3.3 min (1 k-point for the optics, 65 empty bands) and 1.8 h (143 empty bands) on 16 vCPUs (AMD EPYC).", "Together these used 32 vCPU-hours."]}}